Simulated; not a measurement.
{"formula": "HgIn4SnS8", "space_group": "R3m", "property": "relaxed structure and formation energy", "method": {"name": "r²SCAN", "program": "dft", "known_error": "On compounds other than oxides and halides in our tests, it missed measured formation enthalpies by 0.06 eV per atom and volumes by 1.6% on average. Its competing phases and elements may have used any of our builds. Put on one zero, their energies agreed within 0.13 meV per atom in nine of ten, but about one magnetic run in fifty ended in another state."}, "notes": ["A learned potential took the relaxation's first steps, and DFT finished it. No distortion of lower symmetry was looked for, except any that an order of spins or orbitals brings, so the crystal may be unstable against one.", "The values with spin–orbit coupling rest on a further run, with no atom moved. All the others leave it out.", "The hull is built from a list of measured and predicted phases of these elements, in the same method. Most of those were relaxed by a learned potential and then loosely by DFT, which in a few left the potential's cell as it was.", "The states at the Fermi level are averaged over about 0.1 eV.", "A label such as In1 counts that element's sites, in the structure's order.", "Our list of phases has no other structure of this formula, so none was compared."], "values": {"formation_energy_eV_per_atom": -0.592, "energy_above_hull_meV_per_atom": 73, "cohesive_energy_eV_per_atom": 3.23, "band_gap_eV": 0.0, "states_at_fermi_level_per_eV_per_atom": 0.24, "unenhanced_sommerfeld_coefficient_mJ_per_K2_per_mol_of_atoms": 0.57, "density_g_per_cm3": 5.07, "volume_Å3_per_atom": 24.22, "magnetic_order": "none", "formation_energy_with_spin_orbit_eV_per_atom": -0.591, "band_gap_with_spin_orbit_eV": 0.0, "states_at_fermi_level_with_spin_orbit_per_eV_per_atom": 0.24, "dimensions_of_bonding": 3, "is_polar": true, "nearest_neighbours_Å": {"In–S": 2.5, "Hg–S": 2.55, "Sn–S": 2.73}, "neighbours": {"Hg": "4 S (3 at 2.55 and 1 at 2.63 Å) [HgS₄ tetrahedron]", "In1": "4 S (3 at 2.50 and 1 at 2.61 Å) [InS₄ tetrahedron]", "In2": "6 S at 2.61 to 2.73 Å [InS₆ octahedron, angles 84 to 95°]", "Sn": "6 S (3 at 2.73 and 3 at 2.82 Å) [SnS₆ octahedron, angles 84 to 95°]", "S1": "4 In (1 at 2.61 and 3 at 2.73 Å)", "S2": "1 Hg at 2.63 Å and 3 In at 2.65 Å", "S3": "1 Hg at 2.55 Å, 2 In at 2.61 Å and 1 Sn at 2.73 Å", "S4": "3 In (1 at 2.50 and 2 at 2.66 Å) and 1 Sn at 2.82 Å"}, "shortest_distances_of_other_pairs_Å": {"In–Sn": 3.85, "In–In": 3.86}, "lowest_mixture_of_other_formulas": [{"formula": "HgIn2S4", "space_group": "Fd-3m", "share_of_atoms": 0.5, "formation_energy_eV_per_atom": -0.644, "structure_is_from": "the Materials Project"}, {"formula": "In2S3", "space_group": "I4_1/amd", "share_of_atoms": 0.357, "formation_energy_eV_per_atom": -0.767, "structure_is_from": "the Materials Project"}, {"formula": "SnS", "space_group": "Pnma", "share_of_atoms": 0.143, "formation_energy_eV_per_atom": -0.488, "structure_is_from": "the Materials Project"}], "energy_above_that_mixture_meV_per_atom": 73}, "structure": {"cell": {"a": 7.857, "c": 19.027}, "sites": [["Hg", "3a", 0, 0, 0], ["In", "3a", 0, 0, 0.239], ["In", "9b", 0.1696, 0.8304, 0.4527], ["Sn", "3a", 0, 0, 0.6213], ["S", "3a", 0, 0, 0.3762], ["S", "3a", 0, 0, 0.8619], ["S", "9b", 0.1567, 0.8433, 0.7109], ["S", "9b", 0.1728, 0.8272, 0.194]], "relaxed_in": "r²SCAN", "before_relaxation": {"source": "a calculated one from the Alexandria database", "space_group": "R3m", "cell": {"a": 7.931, "c": 19.195}, "sites": [["Hg", "3a", 0, 0, 0], ["In", "3a", 0, 0, 0.24], ["In", "9b", 0.1692, 0.8308, 0.4538], ["Sn", "3a", 0, 0, 0.6229], ["S", "3a", 0, 0, 0.3781], ["S", "3a", 0, 0, 0.8623], ["S", "9b", 0.1564, 0.8436, 0.7122], ["S", "9b", 0.174, 0.826, 0.1961]]}}, "notes_on_the_results": {"notes": ["Through its 4 S, Hg shares corners with 9 In and 3 Sn. Through its 4 S, In1 shares corners with 9 In (In–S–In 122 to 123°) and 3 Sn. Through its 6 S, In2 shares edges with 4 In and 2 Sn, and corners with 3 Hg and 3 In (In–S–In 122 to 123°). Through its 6 S, Sn shares edges with 6 In, and corners with 3 Hg and 3 In.", "The formation energy is relative to solid Hg, tetragonal In, grey Sn and orthorhombic S₈.", "No lower state came from starting with parallel spins."]}, "run_times": {"relaxation_and_ground_state": ["The learned potential PET-MAD, first guess at the structure, which DFT may not use (14 atoms): 16 s on 4 vCPUs (AMD EPYC).", "r²SCAN single point, 4 runs (14 atoms): from 18 s (3×3×3 k-mesh, spin-polarised) to 44 s (98 k-points, spin-polarised, light settings) on 4 vCPUs (Intel Xeon), summing to 2.0 min.", "r²SCAN single point (14 atoms, 7×7×7 k-mesh): 12 s on 16 vCPUs (AMD EPYC).", "r²SCAN relaxation (14 atoms, 5×5×5 k-mesh, 6 steps): 19 s on 16 vCPUs (Intel Xeon).", "r²SCAN single point with band energies (14 atoms, 5×5×5 k-mesh, bands at 91 k-points): 18 s on 16 vCPUs (Intel Xeon).", "r²SCAN single point with density of states (14 atoms, 4×4×4 k-mesh, 8×8×8 k-mesh for the density of states): 14 s on 16 vCPUs (Intel Xeon).", "r²SCAN+SOC single point with density of states (14 atoms, 4×4×4 k-mesh, 8×8×8 k-mesh for the density of states): 46 s on 16 vCPUs (Intel Xeon).", "Together these used 38 vCPU-minutes."]}}